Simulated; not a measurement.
{"formula": "Ba3NbO6", "space_group": "P1", "property": "surface energy and band edges", "of": {"face": "(1 0 0)", "terminations": ["half a plane of Ba, with O at 1.11 Å beneath it as cut", "half a plane of Ba, with BaO at 1.10 Å beneath it as cut"]}, "method": {"name": "r²SCAN on a slab", "program": "dft"}, "notes": ["Those differ slightly, which adds to the error of any difference between the runs, and can by itself fail a check.", "The cut leaves half of one plane on each side, and a face that ends in a whole plane can have very different values.", "The cut breaks 23.2 Ba–O (2.57 to 3.35 Å) bonds per nm², for the two new faces together.", "The slab's two sides differ, so its energy and stress are their means, and any pair of numbers is in the order of the terminations.", "The slab is bare and stoichiometric. A learned potential (PET-OMat) chose its cut.", "The remaining notes are on the crystal's structure and ground state.", "Where the moments lie on non-metals, the gap in r²SCAN can be far narrower than a hybrid functional's.", "r²SCAN can choose the wrong magnetic order, or give one to a crystal that really has none."], "caution": "Some of these results are doubtful; see the notes after them.", "values": {"mean_surface_energy_J_per_m2": null, "ionisation_energy_eV": null, "electron_affinity_eV": null}, "structure": {"cell": {"a": 6.105, "b": 6.125, "c": 6.422, "alpha": 61.35, "beta": 61.5, "gamma": 61.22}, "sites": [["Ba", "1a", 0, 0, 0], ["Ba", "1a", 0.2155, 0.2688, 0.2811], ["Ba", "1a", 0.4578, 0.5027, 0.5597], ["Nb", "1a", 0.7297, 0.7628, 0.754], ["O", "1a", 0.4335, 0.9141, 0.6162], ["O", "1a", 0.4518, 0.6162, 0.1041], ["O", "1a", 0.5121, 0.0171, 0.9593], ["O", "1a", 0.8624, 0.4571, 0.6536], ["O", "1a", 0.9048, -0.0029, 0.4729], ["O", "1a", 0.9976, 0.594, 0.9234]], "relaxed_in": "r²SCAN", "starting_structure": "a calculated one from the Alexandria database", "slab": {"atoms": 80, "thickness_A": 20.3, "surface_cell": {"a": 6.42, "b": 10.76, "gamma": 87.1}}}, "ground_state": {"method": "r²SCAN", "program": "dft", "energy_above_hull_meV_per_atom": 93, "magnetic_order": "ferromagnetic", "kind_of_order_is_decided_in_this_method": false}, "notes_on_the_results": {"notes": ["As cut, the slab has an electric field inside, from a polar cut or from charge that passes between its sides, and it wasn't relaxed. Another termination of this face needn't have one. Such a field tilts a slab's levels, and makes its energy depend on its thickness. So its figures are unreliable, and none is given as a value.", "The remaining notes are on the crystal's structure and ground state.", "The magnetic order is undecided, since the lowest states are too close to rank with confidence.", "The gap depends on the order: in r²SCAN and on the same k-points, another state, with opposed spins and no net moment, has a gap that is 0.05 eV wider."], "on_the_method": {"known_error": "None applies, since it gives no value."}}, "run_times": {"this_property": ["The learned potential PET-OMat, first guess at the structure, which DFT may not use (10 atoms): 11 s on 4 vCPUs (AMD EPYC).", "The learned potential PET-OMat, screening and relaxations of candidate slabs, 6 runs (at most 96 atoms): from 81 s (1 face) to 4.4 min (12 faces) on 16 vCPUs, summing to 13 min.", "r²SCAN single point, 35 runs (spin-polarised): from 9 s (20 atoms, 40 k-points) to 19 min (80 atoms, 54 k-points, cell with vacuum) on 16 vCPUs, summing to 2.4 h.", "r²SCAN single point, 3 runs (spin-polarised, cell with vacuum): from 13 min (100 atoms, 45 k-points) to 19 min (120 atoms, 35 k-points) on 32 vCPUs (AMD EPYC), summing to 47 min.", "r²SCAN single point, 3 runs (10 atoms, 80 k-points, spin-polarised): 24 to 27 s each on 4 vCPUs (AMD EPYC), summing to 75 s.", "r²SCAN relaxation in a fixed cell, 7 runs (spin-polarised, cell with vacuum): from 65 s (40 atoms, 6 k-points, 8 steps) to 21 min (100 atoms, 8 k-points, 25 steps) on 16 vCPUs (AMD EPYC), summing to 59 min.", "r²SCAN single point, 2 runs (spin-polarised): 4 s (20 atoms, 120 k-points) and 6 s (10 atoms, 1,323 k-points) on one H100 GPU.", "r²SCAN single point with band energies, 3 runs (spin-polarised, cell with vacuum): from 10 min (120 atoms, 12 k-points, bands at 17 k-points) to 12 min (60 atoms, 63 k-points, bands at 20 k-points) on 16 vCPUs (AMD EPYC), summing to 34 min.", "r²SCAN single point with band energies (10 atoms, 48 k-points, bands at 1 k-point, spin-polarised): 22 s on 4 vCPUs (AMD EPYC).", "HSE06 single point with band energies (10 atoms, 48 k-points, bands at 7 k-points, spin-polarised): 3.0 min on 16 vCPUs (AMD EPYC).", "HSE06 single point (40 atoms, 12 k-points, spin-polarised, cell with vacuum): 5.9 min on 16 vCPUs (AMD EPYC).", "r²SCAN single point, 2 runs (40 atoms, spin-polarised, cell with vacuum): 2.9 min (16 k-points) and 14 min (81 k-points) on 16 vCPUs (AMD EPYC).", "Together these used 99 vCPU-hours and 10 s of an H100.", "These runs were for 10 cuts of its faces together."]}}